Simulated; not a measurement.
{"reaction": "Ta(O)Et3 → Ta(O)HEt2 + C2H4", "what": "β-Hydride elimination from Et in triethyloxotantalum, in the gas", "ligands": {"Et": "ethyl"}, "about": "Each species is calculated as one uncharged molecule in vacuum, in its lowest form found, whatever its form in a real solid, liquid or vapour. Molecules are chosen to fill series, and some have never been made.", "series": ["β-Hydride elimination from Et in M(O)Et3, in the gas", "β-Hydride elimination from X in Ta(O)X3, in the gas", "β-Hydride elimination from Et in TaEt3Z (Z doubly bound), in the gas"], "method": {"program": "The DFT code, in Gaussian basis sets, with all electrons and scalar relativity (X2C).", "structures": "Shapes, conformers and spins were searched with the learned potential OrbMol-v2. The lowest few of each spin were then relaxed in PBE0-D3(BJ), which also gave the harmonic vibrations. That used x2c-TZVPPall on C and H, and the energies' basis on other atoms.", "energies": "Single points on those structures, each with a search for lower electronic states, in x2c-TZVPPall (quadruple zeta from K on) with added diffuse functions, and with no counterpoise correction. Open shells are unrestricted, and so is a singlet where that lowers it. Each species has the spin that is lowest in ωB97M-V, which is the main method. ωB97M(2) is a double hybrid.", "CCSD(T)": "On restricted Hartree–Fock orbitals, in x2c-TZVPPall, plus MP2's change on going to x2c-QZVPPall with added diffuse functions. Hf to Hg instead have cc-pwCVTZ-PP and cc-pwCVQZ-PP, with core potentials. The valence is correlated, with any shells just under it, and the rest is frozen. It isn't extrapolated to a complete basis.", "thermal_terms": "An ideal gas at 1 bar, of rigid rotors with PBE0-D3(BJ)'s unscaled harmonic vibrations. The entropy of modes under about 100 cm⁻¹ is damped by Grimme's formula. Only one conformer counts, so entropies and free energies of floppy molecules are rough. All the methods share these terms, and the spin–orbit shift.", "charges_and_bond_orders": "Intrinsic charges and spin populations come from the DFT code's own form of intrinsic atomic orbitals, and bond orders are Wiberg–Mayer indices in similar orbitals.", "spin_orbit_coupling": "Its shift is that of self-consistent two-component PBE0, in a triple-zeta basis with spin–orbit core potentials on heavy atoms. A light degenerate radical has its first-order lowering instead, and a free F, Cl or Br atom has its hydride's shift plus that lowering (an atom's from the DFT code's built-in PBE atom)."}, "check_against_measurements": "This kind of step is unchecked, as the check had no such case. On 16 measured enthalpies of reductive elimination (of H2, CH4, SiH4 or a halogen, mostly from groups 13 and 14), ωB97M-V is off by a mean of 11 kJ/mol (3.7%), and passes the marks that were set beforehand.", "check_of_the_search": "Of 139 random reactions that were searched again, with 2.5 times the effort and other random starts, 0 of 263 species and 2 of 32 saddles came out over 4 kJ/mol lower. The largest fall in a barrier was 41 kJ/mol (13%). The reaction enthalpies moved by a mean of 0.1 kJ/mol (0.04%). That leaves out 1 whose repeat hadn't ended.", "products_less_reactants": {"enthalpy_at_298_K_kJ_per_mol": {"ωB97M-V": 124.5, "PBE0-D3(BJ)": 138.2, "r²SCAN-D4": 132.3, "ωB97M(2)": 125.2, "CCSD(T)": 121.5}, "agreement": "The 5 values agree on its sign. They span 17 kJ/mol, or 13% of ωB97M-V's.", "its_parts_kJ_per_mol": {"ωB97M-V electronic energy": 139.0, "spin–orbit shift": 0.6, "PBE0-D3(BJ) zero-point energy": -14.6, "heating to 298 K": -0.5}, "PBE0-D3(BJ)_entropy_at_298_K_J_per_mol_K": 136, "ωB97M-V_Gibbs_energy_at_1_bar_kJ_per_mol": {"298 K": 84, "500 K": 54, "700 K": 24}, "D3(BJ)_dispersion's_part_of_PBE0's_value_kJ_per_mol": 12.1}, "barrier": {"path": "One step, in the reactant's spin, in which a hydrogen moves from the ligand's β carbon to the centre, through a four-membered ring. No other mechanism was searched, and one may be faster.", "search": "It's the lowest found in 32 tries with the learned potential OrbMol-v2, refined in ωB97M-V. It was followed downhill to both sides in ωB97M-V too. ", "check_against_measurements": "This reaction counts as unchecked, as the check had too few cases like it. A check on 9 measured activation energies (of β-hydride elimination from alkyls of B, Al and Ga, and of the decay of SiH4, Si2H6 and GeH4) missed its marks, as only 5 gave a saddle in PBE0. With ωB97M-V added for such saddles, 9 of the same cases give one, and ωB97M-V is off by a mean of 10 kJ/mol (6.3%), and most on Si2H6, whose saddle lies under its products. Its changes between like molecules are 83% off, and too few are clear for a verdict.", "notes": ["PBE0-D3(BJ) gave no saddle here that could be followed down to both sides, so for this barrier the structures and vibrations of the saddle and the reactants are ωB97M-V's.", "In enthalpy the saddle lies below the separate products, so parting those takes more than this barrier."], "from_the_separate_reactants_to_the_saddle_without_tunnelling": {"enthalpy_at_298_K_kJ_per_mol": {"ωB97M-V": 116.4, "PBE0-D3(BJ)": 126.1, "r²SCAN-D4": 119.0, "ωB97M(2)": 113.0, "CCSD(T)": 115.0}, "agreement": "The 5 values agree on its sign. They span 13 kJ/mol, or 11% of ωB97M-V's.", "its_parts_kJ_per_mol": {"ωB97M-V electronic energy": 123.2, "spin–orbit shift": 1.2, "ωB97M-V zero-point energy": -2.1, "heating to 298 K": -5.8}, "ωB97M-V_entropy_at_298_K_J_per_mol_K": -49, "ωB97M-V_Gibbs_energy_at_1_bar_kJ_per_mol": {"298 K": 131, "500 K": 138, "700 K": 144}, "D3(BJ)_dispersion's_part_of_PBE0's_value_kJ_per_mol": -5.9}, "saddle_in_ωB97M-V_with_PBE0's_charges_and_orders": {"imaginary_wavenumber_cm⁻¹": 82, "breaking": [{"bond": "C–H", "length_Å": 1.998, "order": 0.16}, {"bond": "Ta–C", "length_Å": 2.486, "order": 0.32}], "forming": [{"bond": "Ta–H", "length_Å": 1.788, "order": 0.6}], "moving_hydrogen's_intrinsic_charge_e": -0.2, "centre's_intrinsic_charge_e": 1.31, "atoms_Å": "Ta 0.000 0.000 0.000; O 1.505 -0.812 -0.173; C -0.011 -0.298 2.564; C -0.981 -1.013 1.619; H 0.713 0.387 2.047; H 0.646 -0.992 3.081; H -0.503 0.360 3.278; H -2.017 -0.718 1.775; H -0.902 -2.092 1.668; C -0.644 -0.177 -2.533; C 0.143 0.906 -2.311; H -1.231 -1.010 -0.814; H -0.221 -1.146 -2.751; H -1.706 -0.076 -2.701; H 1.221 0.825 -2.349; H -0.284 1.897 -2.291; C -1.632 2.242 0.068; C -0.118 2.179 0.354; H -2.063 1.282 -0.305; H -2.216 2.471 0.958; H -1.892 2.969 -0.700; H 0.093 2.481 1.379; H 0.443 2.844 -0.298"}}, "rates": {"method": "Transition-state theory for this one path, with no tunnelling or recrossing. It's capped where the step or its reverse would outrun the collisions of hard spheres 5 Å across. It's the forward rate alone, in the high-pressure limit, so a small molecule at a reactor's pressure can be far slower, and a surface far faster. The rates aren't checked against measurements, and an error of 10 kJ/mol changes one 8-fold at 300 °C. The methods share their entropies, whose error can be tenfold too, and isn't in the spread.", "200 °C": {"log10_of_the_rate_per_s": {"ωB97M-V": -2.1, "PBE0-D3(BJ)": -3.2, "r²SCAN-D4": -2.4, "ωB97M(2)": -1.8, "CCSD(T)": -2.0}, "spread_across_methods_in_powers_of_ten": 1.4, "in_ωB97M-V": {"set_by": "the saddle", "ΔH_kJ_per_mol": 115, "log10_of_the_prefactor_of_exp(−ΔH/RT)_per_s": 10.5}}, "300 °C": {"log10_of_the_rate_per_s": {"ωB97M-V": 0.3, "PBE0-D3(BJ)": -0.6, "r²SCAN-D4": 0.0, "ωB97M(2)": 0.6, "CCSD(T)": 0.4}, "spread_across_methods_in_powers_of_ten": 1.2, "in_ωB97M-V": {"set_by": "the saddle", "ΔH_kJ_per_mol": 114, "log10_of_the_prefactor_of_exp(−ΔH/RT)_per_s": 10.7}}, "400 °C": {"log10_of_the_rate_per_s": {"ωB97M-V": 2.0, "PBE0-D3(BJ)": 1.3, "r²SCAN-D4": 1.8, "ωB97M(2)": 2.3, "CCSD(T)": 2.1}, "spread_across_methods_in_powers_of_ten": 1.0, "in_ωB97M-V": {"set_by": "the saddle", "ΔH_kJ_per_mol": 114, "log10_of_the_prefactor_of_exp(−ΔH/RT)_per_s": 10.8}}}, "species": [{"species": "Ta(O)Et3", "name": "triethyloxotantalum", "formula": "C6H15OTa", "spin": "singlet", "starts_relaxed": {"by the learned potential": 32, "by DFT, until clearly higher": 3}, "in_PBE0-D3(BJ)": {"bonds_to_the_centre": [{"ligand": "O", "count": 1, "distances_Å": {"Ta–O": 1.708}, "bond_order": 2.07, "relaxed_force_constant_N_per_m": 864, "ligand's_intrinsic_charge_e": -0.57}, {"ligand": "Et", "count": 3, "distances_Å": {"Ta–C": 2.144}, "bond_order": 0.87, "relaxed_force_constant_N_per_m": 213, "ligand's_intrinsic_charge_e": -0.33}], "angles_degrees": {"C–Ta–C": [111, 112], "C–Ta–O": [106, 107, 108]}, "centre's_charge_e": {"intrinsic": 1.55, "Bader": 2.42}, "dipole_moment_D": 3.35, "highest_filled_level_eV": -7.45, "orbital_gap_eV": 6.35, "zero_point_energy_kJ_per_mol": 508.9, "entropy_at_298_K_J_per_mol_K": 499, "strongest_harmonic_infrared_bands_[cm⁻¹,km/mol]": [[553, 41], [1014, 125], [3034, 76], [3089, 54], [3095, 49]], "atoms_Å": "Ta 0.000 0.000 0.000; O 1.586 0.261 0.576; C -0.559 -1.459 2.779; C -0.903 -1.452 1.294; H 0.510 -1.613 2.929; H -1.093 -2.242 3.325; H -0.814 -0.507 3.250; H -1.991 -1.347 1.147; H -0.643 -2.419 0.833; C -1.247 -1.170 -2.502; C 0.140 -0.741 -2.014; H -1.653 -1.993 -1.907; H -1.232 -1.512 -3.541; H -1.972 -0.351 -2.456; H 0.858 -1.564 -2.088; H 0.543 0.063 -2.645; C -1.384 2.240 1.547; C -1.005 1.898 0.103; H -2.009 1.467 2.004; H -0.496 2.351 2.172; H -1.947 3.175 1.610; H -0.380 2.687 -0.326; H -1.907 1.835 -0.525"}}, {"species": "Ta(O)HEt2", "name": "diethylhydridooxotantalum", "formula": "C4H11OTa", "spin": "singlet", "starts_relaxed": {"by the learned potential": 32, "by DFT, until clearly higher": 4}, "in_PBE0-D3(BJ)": {"bonds_to_the_centre": [{"ligand": "O", "count": 1, "distances_Å": {"Ta–O": 1.702}, "bond_order": 2.08, "relaxed_force_constant_N_per_m": 886, "ligand's_intrinsic_charge_e": -0.55}, {"ligand": "H", "count": 1, "distances_Å": {"Ta–H": 1.788}, "bond_order": 0.81, "relaxed_force_constant_N_per_m": 190, "ligand's_intrinsic_charge_e": -0.3}, {"ligand": "Et", "count": 1, "distances_Å": {"Ta–C": 2.14}, "bond_order": 0.84, "relaxed_force_constant_N_per_m": 234, "ligand's_intrinsic_charge_e": -0.25}, {"ligand": "Et", "count": 1, "distances_Å": {"Ta–C": 2.129}, "bond_order": 0.87, "relaxed_force_constant_N_per_m": 206, "ligand's_intrinsic_charge_e": -0.31}], "angles_degrees": {"C–Ta–C": [112], "C–Ta–H": [107, 118], "C–Ta–O": [107], "H–Ta–O": [105]}, "centre's_charge_e": {"intrinsic": 1.41, "Bader": 2.36}, "dipole_moment_D": 3.74, "highest_filled_level_eV": -7.63, "orbital_gap_eV": 6.33, "zero_point_energy_kJ_per_mol": 360.1, "entropy_at_298_K_J_per_mol_K": 417, "strongest_harmonic_infrared_bands_[cm⁻¹,km/mol]": [[767, 57], [1024, 144], [1817, 208], [2915, 26], [3040, 48]], "atoms_Å": "Ta 0.000 0.000 0.000; O 1.568 0.651 -0.115; H -1.016 1.092 -0.986; C -0.420 -1.662 -1.938; C 0.145 -2.054 -0.586; H -0.764 -0.581 -1.987; H -1.322 -2.206 -2.219; H 0.314 -1.731 -2.738; H 1.135 -2.496 -0.626; H -0.526 -2.696 -0.012; C 0.322 0.417 3.189; C -0.635 0.227 2.020; H 1.017 1.235 2.996; H -0.204 0.634 4.123; H 0.921 -0.480 3.352; H -1.361 -0.574 2.225; H -1.255 1.135 1.870"}}, {"species": "C2H4", "name": "ethylene", "formula": "C2H4", "smiles": "C=C", "spin": "singlet"}], "run_times": ["search over shapes, conformers and spins, with the learned potential OrbMol-v2, 3 runs (6 to 23 atoms): 14 to 131 s each on 4 vCPUs (AMD EPYC, Intel Xeon).", "PBE0-D3(BJ) relaxations and vibrations, in the DFT code, 2 runs (17 to 23 atoms): 532 to 841 s each on 8 vCPUs (AMD EPYC).", "single points in four functionals, with PBE0's charges and bond orders, in the DFT code, 4 runs (17 to 23 atoms): 142 to 374 s each on 8 vCPUs (AMD EPYC, Intel Xeon).", "PBE0-D3(BJ) relaxations and vibrations, in the DFT code (6 atoms): 10 s on 4 vCPUs (AMD EPYC).", "single points in four functionals, with PBE0's charges and bond orders, in the DFT code (6 atoms): 17 s on 4 vCPUs (AMD EPYC).", "PBE0 single points without and with spin–orbit coupling, in the DFT code, 4 runs (17 to 23 atoms): 15 to 23 s each on 8 vCPUs (AMD EPYC).", "CCSD(T) in a triple-zeta basis, and MP2 in a quadruple-zeta one, in the DFT code, 3 runs (23 atoms): 659 to 779 s each on 32 vCPUs (AMD EPYC).", "CCSD(T) in a triple-zeta basis, and MP2 in a quadruple-zeta one, in the DFT code (17 atoms): 335 s on 16 vCPUs (AMD EPYC).", "PBE0 single points without and with spin–orbit coupling, in the DFT code (6 atoms): 3 s on 4 vCPUs (AMD EPYC).", "CCSD(T) in a triple-zeta basis, and MP2 in a quadruple-zeta one, in the DFT code (6 atoms): 5 s on 4 vCPUs (AMD EPYC).", "search for the saddle point, with the learned potential OrbMol-v2 (23 atoms): 677 s on 4 vCPUs (AMD EPYC).", "PBE0-D3(BJ) saddle search and vibrations, in the DFT code (23 atoms): 2,321 s on 8 vCPUs (AMD EPYC).", "ωB97M-V saddle search, relaxations and vibrations, in the DFT code (23 atoms): 1,072 s on 16 vCPUs (AMD EPYC)."]}